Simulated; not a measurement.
{"formula": "Ca2AgZn4Al3", "space_group": "P-4m2", "property": "Bader charges", "method": {"name": "r²SCAN, with Bader's analysis of the density", "program": "our DFT code", "known_error": "In our tests on over 100 crystals, our DFT code's and VASP's mean charges of an element differed by 0.01 e in the median, and by about 0.3 e at most, in perchlorates, where our DFT code's match a calculation with all the electrons."}, "notes": ["Sites are numbered by element in the order of the structure's list, and are given only where an element's atoms differ by 0.05 e or more.", "A Bader charge is not an oxidation state: in a salt it's usually smaller, and in an alloy it also counts how the atoms share the space.", "Our own script averages the atoms' charges, and gives any maximum of the density on a bond between two like atoms of a non-metal or metalloid to those atoms.", "Electrons between the atoms, as in an electride, count as an atom's unless the density has a maximum there."], "structure": {"cell": {"a": 4.207, "c": 11.038}, "sites": [["Ca", "2g", 0, 0.5, 0.2512], ["Ag", "1a", 0, 0, 0], ["Zn", "1c", 0.5, 0.5, 0.5], ["Zn", "1d", 0, 0, 0.5], ["Zn", "2g", 0, 0.5, 0.859], ["Al", "1b", 0.5, 0.5, 0], ["Al", "2g", 0, 0.5, 0.6327]], "relaxed_in": "r²SCAN", "starting_structure": "a calculated one from the Alexandria database"}, "values": {"mean_charges_e": {"Ca": 1.39, "Ag": -0.7, "Zn": -0.97, "Al": 0.6}, "charges_of_unlike_sites_e": {"Zn1": -0.93, "Zn2": -0.92, "Zn3": -1.01, "Al1": 0.66, "Al2": 0.57}, "mean_basin_volumes_Å3": {"Ca": 14.7, "Ag": 23.6, "Zn": 23.2, "Al": 16.5}}, "ground_state": {"method": "r²SCAN", "program": "our DFT code", "energy_above_hull_meV_per_atom": 69, "magnetic_order": "none"}, "run_times": {"this_property": ["Our DFT code, r²SCAN single point with Bader charges (10 atoms, 432 k-points): 44 s on 4 vCPUs (Intel Xeon)."]}}